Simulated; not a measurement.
{"formula": "La6Sn2GeTe3", "space_group": "C2/m", "property": "Bader charges", "method": {"name": "r²SCAN+rVV10, with Bader's analysis of the density", "program": "our DFT code", "known_error": "In our tests on over 100 crystals, our DFT code's and VASP's mean charges of an element differed by 0.01 e in the median, and by about 0.3 e at most, in perchlorates, where our DFT code's match a calculation with all the electrons."}, "notes": ["A Bader charge is not an oxidation state: in a salt it's usually smaller, and in an alloy it also counts how the atoms share the space.", "Our own script averages the atoms' charges, and gives any maximum of the density on a bond between two like atoms of a non-metal or metalloid to those atoms.", "Electrons between the atoms, as in an electride, count as an atom's unless the density has a maximum there.", "The values leave out spin–orbit coupling."], "values": {"mean_charges_e": {"La": 1.55, "Sn": -1.73, "Ge": -1.88, "Te": -1.32}, "mean_basin_volumes_Å3": {"La": 24.9, "Sn": 44.3, "Ge": 39.3, "Te": 44.4}}, "structure": {"cell": {"a": 20.04, "b": 4.57, "c": 9.221, "beta": 103.6}, "sites": [["La", "4i", 0.1592, 0, 0.0858], ["La", "4i", 0.1686, 0, 0.5774], ["La", "4i", 0.4982, 0, 0.7685], ["Sn", "4i", 0.3338, 0, 0.6677], ["Ge", "2a", 0, 0, 0], ["Te", "2c", 0, 0, 0.5], ["Te", "4i", 0.332, 0, 0.1657]], "relaxed_in": "r²SCAN+rVV10", "starting_structure": "a calculated one from the Alexandria database"}, "ground_state": {"method": "r²SCAN+rVV10", "program": "our DFT code", "energy_above_hull_meV_per_atom": 28, "magnetic_order": "none"}, "run_times": {"this_property": ["Our DFT code, r²SCAN+rVV10 single point with Bader charges (12 atoms, 240 k-points): 31 s on 16 vCPUs (AMD EPYC)."]}}